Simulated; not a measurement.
{"formula": "SmFeO3", "space_group": "Pnma", "property": "orbital make-up of the electronic states", "method": {"name": "r²SCAN+U (U = 2.5 eV on Fe), with Löwdin's projections of the states", "program": "our DFT code", "known_error": "In our tests on eleven compounds of Cr to Ni, VASP's U, which acts on other orbitals than our DFT code's, gave the d states 1 to 9 points more of the valence edge, in one made the lowest empty state another band's, and moved the d states' centre up by up to 0.4 eV and the anion's p down by up to 0.6 in the five where those were compared, while another choice of orbitals often changes a share by 10 to 60% of itself."}, "notes": ["Our DFT code projects the states on free atoms' orbitals, made orthogonal by Löwdin's method, and our own script averages over energy, so counts and shares are approximate.", "A shell's centre is the mean energy of the middle 80% of its filled states, over all its element's atoms, and its marks are the means around their 10% and 90% points. Its count includes its share of the bonds, so a formally empty shell has one too.", "What a shell has below the lowest energy that is counted, as in the 2s bands of N, O and F, is left out, so its count can be short.", "Energies are from the valence-band top, and states are counted down to −12 eV. A shell may have gaps between its marks, so its centre is a mean and needn't be a level. Weight in a distant band can pull a mark far out, and the centre too.", "The U lowers the filled states of the shell that it acts on and raises the empty ones, so these figures depend on its size.", "The shares of the highest filled and the lowest empty state are means over any states that are degenerate with them. Those within 0.3 eV can differ, since a flatter band nearby can outweigh that state.", "The rest of the states lies in shells that aren't named, such as most elements' outer s, or in no orbital, as between the atoms. Most metals' empty p shells aren't projected on, so their neighbours' counts and shares take in part of that weight.", "The d shell of Sm is wide enough to take in part of the neighbours' states, so its weight in the filled states can be too high.", "The remaining notes are on the crystal's structure and ground state.", "Sm is calculated as trivalent, with its 4f electrons held in the core, so their moment and levels are left out. Its PAW file is pslibrary's, regenerated with an added f projector that was set by agreement with VASP.", "Sm's empty 4f level may really lie below the conduction band, and narrow the gap.", "In our tests on oxides, the gap in r²SCAN with a U missed measured ones by 0.5 eV on average, and was about as often too wide as too narrow.", "r²SCAN+U can choose the wrong magnetic order, or give one to a crystal that really has none."], "caution": "The crystal's structure or ground state is in some doubt; see the notes after the results.", "structure": {"cell": {"a": 5.626, "b": 7.716, "c": 5.384}, "sites": [["Sm", "4c", 0.061, 0.25, 0.5157], ["Fe", "4a", 0, 0, 0], ["O", "4c", 0.4697, 0.25, 0.4024], ["O", "8d", 0.2012, 0.5512, 0.3]], "relaxed_in": "r²SCAN+U (U = 2.5 eV on Fe)", "starting_structure": "a measured one from the Crystallography Open Database"}, "values": {"filled_shells": {"Sm 5d": {"electrons_per_atom": 1.2, "centre_eV": -3.05, "lower_mark_eV": -5.3, "upper_mark_eV": -1.4}, "Fe 3d": {"electrons_per_atom": 5.7, "centre_eV": -5.46, "lower_mark_eV": -6.5, "upper_mark_eV": -1.5}, "O 2p": {"electrons_per_atom": 5.0, "centre_eV": -2.47, "lower_mark_eV": -5.1, "upper_mark_eV": -0.8}}, "shares_within_0.3_eV_of_the_valence_band_top_percent": {"O 2p": 76, "Fe 3d": 18, "Sm 5d": 2, "the rest": 4}, "shares_within_0.3_eV_of_the_conduction_band_bottom_percent": {"Fe 3d": 88, "O 2p": 8, "Sm 5d": 3, "the rest": 1}, "shares_of_the_highest_filled_state_percent": {"O 2p": 78, "Fe 3d": 17, "Sm 5d": 1, "the rest": 4}, "shares_of_the_lowest_empty_state_percent": {"Fe 3d": 84, "Sm 5d": 8, "O 2p": 6, "the rest": 2}}, "ground_state": {"method": "r²SCAN+U", "program": "our DFT code", "energy_above_hull_meV_per_atom": 0, "magnetic_order_without_4f_moments": "antiferromagnetic"}, "notes_on_the_results": {"notes": ["The remaining notes are on the crystal's structure and ground state.", "Learned potentials relaxed some other structures of this formula and put them higher, and DFT didn't calculate them, so one may still be lower."]}, "run_times": {"this_property": ["Our DFT code, r²SCAN+U single point with density of states (20 atoms, 100 k-points, 770-point k-mesh for the density of states, spin-polarised): 2.0 min on 16 vCPUs (AMD EPYC)."]}}